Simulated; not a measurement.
{"formula": "Sc6IrPt5", "space_group": "Cmmm", "property": "Bader charges", "method": {"name": "r²SCAN, with Bader's analysis of the density", "program": "our DFT code", "known_error": "In our tests on over 100 crystals, our DFT code's and VASP's mean charges of an element differed by 0.01 e in the median, and by about 0.3 e at most, in perchlorates, where our DFT code's match a calculation with all the electrons."}, "notes": ["A Bader charge is not an oxidation state: in a salt it's usually smaller, and in an alloy it also counts how the atoms share the space.", "Our own script averages the atoms' charges, and gives any maximum of the density on a bond between two like atoms of a non-metal or metalloid to those atoms.", "Electrons between the atoms, as in an electride, count as an atom's unless the density has a maximum there.", "The values leave out spin–orbit coupling."], "values": {"mean_charges_e": {"Sc": 1.68, "Ir": -1.75, "Pt": -1.66}, "mean_basin_volumes_Å3": {"Sc": 10.0, "Ir": 25.2, "Pt": 25.1}}, "structure": {"cell": {"a": 4.643, "b": 13.929, "c": 6.507}, "sites": [["Sc", "4k", 0, 0, 0.2479], ["Sc", "8n", 0, 0.3348, 0.2484], ["Ir", "2b", 0.5, 0, 0], ["Pt", "2c", 0.5, 0, 0.5], ["Pt", "4i", 0, 0.1647, 0], ["Pt", "4j", 0, 0.1682, 0.5]], "relaxed_in": "r²SCAN", "starting_structure": "a calculated one from the Alexandria database"}, "ground_state": {"method": "r²SCAN", "program": "our DFT code", "energy_above_hull_meV_per_atom": 22, "magnetic_order": "none"}, "notes_on_the_results": {"notes": ["The remaining notes are on the crystal's structure and ground state.", "The crystal's relaxation began in space group P2/m with 12 atoms in the primitive cell, and ended within 0.03 Å of the higher symmetry of space group Cmmm."]}, "run_times": {"this_property": ["Our DFT code, r²SCAN single point with Bader charges (12 atoms, 440 k-points): 19 s on 16 vCPUs (AMD EPYC)."]}}